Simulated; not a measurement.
{"formula": "C10H12MnO4P", "space_group": "P-1", "property": "relaxed structure and formation energy", "method": {"name": "r²SCAN+rVV10", "program": "dft", "known_error": "On molecular and organic crystals with hydrogen in our tests, none with a Hubbard U, it put 14 formation energies 0.1 eV per atom below their measured enthalpies, and made volumes 5% too small, on average. Its competing phases and elements may have used any of our builds. Put on one zero, their energies agreed within 0.13 meV per atom in nine of ten, but about one magnetic run in fifty ended in another state."}, "notes": ["The hull is built from a list of measured and predicted phases of these elements, in the same method. Most of those were relaxed by a learned potential and then loosely by DFT, which in a few left the potential's cell as it was.", "In our tests the cohesive energies of 22 transition metals missed by 0.4 eV per atom on average, and a compound carries its elements' errors in proportion.", "The formation energy leaves out zero-point energy, which matters with so much hydrogen.", "The cohesive energy is relative to free atoms, and not to free molecules.", "An organic compound can lie far above the hull and still keep, since its bonds change only over high barriers.", "The groups are judged by their atoms' distances, and leave out bonds to metals.", "A label such as H1 counts that element's sites, in the structure's order.", "Our list of phases has no other structure of this formula, so none was compared.", "In a crystal of molecules, the gap in r²SCAN+rVV10 was typically 35 to 45% narrower than by G₀W₀ in our tests."], "values": {"formation_energy_eV_per_atom": -0.368, "energy_above_hull_meV_per_atom": 284, "cohesive_energy_eV_per_atom": 4.78, "band_gap_eV": 3.35, "gap_is_direct": false, "least_direct_gap_eV": 3.37, "density_g_per_cm3": 1.71, "volume_Å3_per_atom": 9.76, "magnetic_order": "none", "covalent_groups_of_non_metals_per_formula_unit": {"C6H12P": 1, "CO": 4}, "dimensions_of_bonding": 0, "is_polar": false, "nearest_neighbours_Å": {"H–C": 1.09, "C–O": 1.15, "H–P": 1.42, "Mn–C": 1.8}, "neighbours": {"Mn": "4 C (2 at 1.80, 1 at 1.82 and 1 at 1.83 Å) and 2 P at 2.37 Å [MnC₄P₂ octahedron, angles 77 to 97°]", "H1": "1 P at 1.42 Å", "H2, H3, H4, H5, H6, H7, H8, H9, H10, H11 and H12": "1 C at 1.09 to 1.10 Å", "C1, C2, C3 and C4": "1 O at 1.15 Å and 1 Mn at 1.80 to 1.83 Å (O–C–Mn 176 to 179°)", "C5, C6, C8, C9 and C10": "2 H at 1.09 to 1.10 Å (106 to 107° apart) and 2 C at 1.52 to 1.53 Å (C–C–C 111 to 112°)", "C7": "1 H at 1.10 Å, 2 C at 1.53 Å (C–C–C 110°) and 1 P at 1.86 Å", "P": "1 H at 1.42 Å, 1 C at 1.86 Å and 2 Mn at 2.37 Å", "O1, O2, O3 and O4": "1 C at 1.15 Å"}, "shortest_distances_of_other_pairs_Å": {"Mn–Mn": 3.72}, "lowest_mixture_of_other_formulas": [{"formula": "CH4", "space_group": "I-43m", "share_of_atoms": 0.491, "formation_energy_eV_per_atom": -0.258, "structure_is_from": "the Materials Project"}, {"formula": "C", "share_of_atoms": 0.259}, {"formula": "Mn7(HPO4)4(PO4)2", "space_group": "P-1", "share_of_atoms": 0.146, "formation_energy_eV_per_atom": -2.186, "structure_is_from": "the Materials Project"}, {"formula": "MnH2P2O7", "space_group": "C2/c", "share_of_atoms": 0.057, "formation_energy_eV_per_atom": -2.059, "structure_is_from": "the Materials Project"}, {"formula": "Mn5(HPO4)2(PO4)2·4H2O", "space_group": "C2/c", "share_of_atoms": 0.046, "formation_energy_eV_per_atom": -1.882, "structure_is_from": "the Materials Project"}], "energy_above_that_mixture_meV_per_atom": 284}, "structure": {"cell": {"a": 8.307, "b": 8.361, "c": 9.504, "alpha": 103.31, "beta": 114.25, "gamma": 102.96}, "sites": [["Mn", "2i", 0.084, 0.404, 0.1624], ["H", "2i", 0.1157, 0.7978, 0.2253], ["H", "2i", 0.1003, 0.8265, 0.5768], ["H", "2i", 0.1599, 0.0903, 0.4961], ["H", "2i", 0.2236, 0.1519, 0.707], ["H", "2i", 0.266, 0.8375, 0.5064], ["H", "2i", 0.3065, 0.9943, 0.0749], ["H", "2i", 0.3633, 0.9634, 0.8691], ["H", "2i", 0.3816, 0.0518, 0.2871], ["H", "2i", 0.3804, 0.7699, 0.7643], ["H", "2i", 0.414, 0.7375, 0.0756], ["H", "2i", 0.4685, 0.337, 0.6724], ["H", "2i", 0.491, 0.1509, 0.5621], ["C", "2i", 0.0195, 0.1857, 0.166], ["C", "2i", 0.0839, 0.529, 0.7844], ["C", "2i", 0.2494, 0.3651, 0.0904], ["C", "2i", 0.2557, 0.4945, 0.3794], ["C", "2i", 0.2433, 0.9029, 0.607], ["C", "2i", 0.2603, 0.0906, 0.6151], ["C", "2i", 0.3906, 0.8002, 0.1769], ["C", "2i", 0.39, 0.9035, 0.7694], ["C", "2i", 0.4107, 0.9905, 0.1893], ["C", "2i", 0.4607, 0.2024, 0.6619], ["P", "2i", 0.1439, 0.673, 0.1177], ["O", "2i", 0.0126, 0.9527, 0.827], ["O", "2i", 0.1833, 0.4776, 0.7478], ["O", "2i", 0.3526, 0.3416, 0.044], ["O", "2i", 0.356, 0.549, 0.5199]], "relaxed_in": "r²SCAN+rVV10", "before_relaxation": {"source": "a measured one from the Crystallography Open Database", "space_group": "P-1", "cell": {"a": 8.555, "b": 8.604, "c": 9.869, "alpha": 103.12, "beta": 115.15, "gamma": 102.19}, "sites": [["Mn", "2i", 0.079, 0.4046, 0.1567], ["H", "2i", 0.116, 0.78, 0.216], ["H", "2i", 0.1358, 0.8716, 0.5894], ["H", "2i", 0.1925, 0.1066, 0.513], ["H", "2i", 0.2479, 0.1642, 0.6945], ["H", "2i", 0.2766, 0.8714, 0.5271], ["H", "2i", 0.3217, 0.9712, 0.085], ["H", "2i", 0.3728, 0.9797, 0.8511], ["H", "2i", 0.3803, 0.0267, 0.2673], ["H", "2i", 0.3867, 0.8129, 0.7601], ["H", "2i", 0.4069, 0.7298, 0.0976], ["H", "2i", 0.4812, 0.3283, 0.6721], ["H", "2i", 0.4981, 0.1644, 0.5796], ["C", "2i", 0.0171, 0.1905, 0.1621], ["C", "2i", 0.0904, 0.537, 0.7944], ["C", "2i", 0.243, 0.3615, 0.0911], ["C", "2i", 0.2469, 0.4904, 0.3707], ["C", "2i", 0.2575, 0.9294, 0.6109], ["C", "2i", 0.277, 0.1097, 0.6166], ["C", "2i", 0.384, 0.788, 0.1787], ["C", "2i", 0.3972, 0.9285, 0.7685], ["C", "2i", 0.4067, 0.9719, 0.1874], ["C", "2i", 0.4728, 0.2128, 0.6624], ["P", "2i", 0.141, 0.6671, 0.1166], ["O", "2i", 0.0128, 0.9411, 0.8292], ["O", "2i", 0.1919, 0.4969, 0.7611], ["O", "2i", 0.3429, 0.3342, 0.0493], ["O", "2i", 0.3427, 0.5406, 0.5062]]}}, "measured": ["Measured at 293 K: a = 8.555 Å, b = 8.604 Å, c = 9.869 Å, α = 103.12°, β = 115.15° and γ = 102.19° (Acta Crystallographica C, 1993; COD 2002000). The relaxed volume is 8.9% smaller. In the measured cell, the relaxed fractional coordinates put every atom but H within 0.22 Å of its measured place, and every H within 0.40 Å. A measured place of H is often rough, above all where it was found with X-rays, which hardly see H and put it too near the atom that it is bonded to."], "notes_on_the_results": {"notes": ["DFT reaches this structure both by itself and after a learned potential has taken the relaxation's first steps. No distortion of lower symmetry was looked for, except any that an order of spins or orbitals brings, so the crystal may be unstable against one.", "Its volume ends 9% smaller than in the measured structure from which it began. The calculation leaves out thermal and zero-point expansion.", "The strongest bonds, judged by their lengths, form separate Mn₂H₂₄C₂₀P₂O₈ groups, and the shortest contact between those is H–H at 2.17 Å. Between atoms other than H it is O–O at 2.83 Å.", "The formation energy is relative to antiferromagnetic δ-Mn (lower in r²SCAN+rVV10 than its usual form), H₂ molecules, graphite, black P (measured enthalpies usually start from red P or else from white P, which lies higher) and O₂ molecules.", "No moments survive from a start with parallel spins.", "The band gap is indirect, from the zone-boundary point k = (0, 0.5, −0.5) to the zone-boundary point k = (0.5, −0.5, 0). The least direct gap lies at the zone-boundary point k = (0.5, −0.5, 0). Here k is in the reciprocal axes of the conventional cell."]}, "run_times": {"relaxation_and_ground_state": ["The learned potential PET-OMat, first guess at the structure, which DFT may not use (56 atoms): 27 s on 4 vCPUs (AMD EPYC).", "r²SCAN+rVV10 single point, 2 runs (56 atoms, 18 k-points, spin-polarised): 16 to 25 s each on 16 vCPUs.", "r²SCAN+rVV10 relaxation, 5 runs (56 atoms): from 11 s (18 k-points, 2 steps) to 37 s (18 k-points, 12 steps) on 16 vCPUs, summing to 1.9 min.", "r²SCAN+rVV10 single point with band energies, 2 runs (56 atoms, 18 k-points): 14 s (bands at 52 k-points) and 32 s (bands at 97 k-points) on 16 vCPUs (AMD EPYC).", "Together these used 56 vCPU-minutes."]}}